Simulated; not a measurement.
{"formula": "SrIr2Sb2", "space_group": "C2/m", "property": "orbital make-up of the electronic states", "method": {"name": "r²SCAN, with Löwdin's projections of the states", "program": "our DFT code", "known_error": "In our tests on 61 crystals, our DFT code and VASP agreed within 0.05 eV on a centre and 1 point on a share nine times in ten, but another choice of orbitals often changes a share by 10 to 60% of itself, and typically moves a centre by 0.1 eV, or by 0.3 for an early metal's d and 0.7 for a metal's p."}, "notes": ["Our DFT code projects the states on free atoms' orbitals, made orthogonal by Löwdin's method, and our own script averages over energy, so counts and shares are approximate.", "A shell's centre is the mean energy of the middle 80% of its filled states, over all its element's atoms, and its marks are the means around their 10% and 90% points. Its count includes its share of the bonds, so a formally empty shell has one too.", "Energies are from the Fermi level, and states are counted down to −12 eV, or −17 for Sb 5s and Sb 5p. A shell may have gaps between its marks, so its centre is a mean and needn't be a level. Weight in a distant band can pull a mark far out, and the centre too.", "Densities of states are of both spins, and are converged to about 5%, except beside narrow peaks and in dips. Those at the Fermi level are averaged over about 0.1 eV, so beside a steep edge they take in its tail.", "The rest of the states lies in shells that aren't named, such as most elements' outer s, or in no orbital, as between the atoms. Most metals' empty p shells aren't projected on, so their neighbours' counts and shares take in part of that weight.", "The empty d shell of Sr is projected on for the shares, and not for the counts.", "The d shell of Sr is wide enough to take in part of the neighbours' states, so its weight at the Fermi level can be too high.", "These states are calculated without spin–orbit coupling, which would split Ir 5d and Sb 5p."], "caution": "The crystal's structure or ground state is in some doubt; see the notes after the results.", "values": {"filled_shells": {"Ir 5d": {"electrons_per_atom": 8.4, "centre_eV": -2.66, "lower_mark_eV": -5.0, "upper_mark_eV": -0.9}, "Sb 5s": {"electrons_per_atom": 1.7, "centre_eV": -10.16, "lower_mark_eV": -11.6, "upper_mark_eV": -4.1}, "Sb 5p": {"electrons_per_atom": 3.5, "centre_eV": -4.11, "lower_mark_eV": -6.2, "upper_mark_eV": -1.1}}, "states_at_the_fermi_level_per_eV_per_atom": 0.34, "mean_states_per_eV_per_atom_in_ranges_from_the_fermi_level": {"−1.5 to 0 eV": 0.64, "−0.3 to 0 eV": 0.39, "0 to 0.3 eV": 0.31, "0 to 1.5 eV": 0.39}, "shares_at_the_fermi_level_percent": {"Ir 5d": 45, "Sb 5p": 27, "Sr 4d": 11, "Sb 5s": 5, "the rest": 12}, "states_at_the_fermi_level_per_eV_per_atom_of_its_element": {"Sr 4d": 0.19, "Ir 5d": 0.38, "Sb 5s": 0.041, "Sb 5p": 0.23}}, "structure": {"cell": {"a": 5.974, "b": 7.286, "c": 5.98, "beta": 116}, "sites": [["Sr", "2a", 0, 0, 0], ["Ir", "4h", 0, 0.2166, 0.5], ["Sb", "4i", 0.3841, 0, 0.702]], "relaxed_in": "r²SCAN", "starting_structure": "a calculated one from the Alexandria database"}, "ground_state": {"method": "r²SCAN", "program": "our DFT code", "energy_above_hull_meV_per_atom": 67, "magnetic_order": "none"}, "notes_on_the_results": {"notes": ["Within 1.5 eV of the Fermi level the density of states, per eV and atom and averaged over about 0.1 eV, is highest (0.86) at the lower end of that range. Within 1.5 eV of the Fermi level it is lowest (0.29) at +0.30 eV.", "The remaining notes are on the crystal's structure and ground state.", "Another structure of this formula, one from OQMD in space group P4/nmm, lies 43 meV per atom below the crystal."]}, "run_times": {"this_property": ["Our DFT code, r²SCAN single point with density of states, 2 runs (5 atoms, 448 k-points, 2,700-point k-mesh for the density of states): 18 to 22 s each on 16 vCPUs (Intel Xeon).", "Of these, the runs added for the analysis of the shells (methods run: r²SCAN) used 4.8 vCPU-minutes.", "Of these, the runs added for the analysis of the Fermi level (methods run: r²SCAN) used 5.9 vCPU-minutes.", "A calculation may also rest on runs that weren't added for it."]}}